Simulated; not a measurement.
{"formula": "SnS", "space_group": "Pnma", "property": "point defect", "of": {"defect": "S on Sn's site"}, "method": {"name": "r²SCAN+rVV10 supercell at one k-point, searched from several starting structures in PBEsol, corrected for its size, and set against HSE06's band edges", "program": "VASP 6.6.1, with our DFT code for the band edges and the permittivity, and pydefect 0.10.1 for the correction", "known_error": "This sort of defect wasn't checked systematically, but donors' levels deeper than 0.1 eV were 0.4 eV from measured ones on average, and anion vacancies' 0.6 eV; formation energies were 0.5 eV off for Schottky and Frenkel pairs, nearly all in halides, and a like calculation of neutral oxygen vacancies was 0.8 eV off."}, "notes": ["Charges from +2 to −2 were calculated, in a supercell of 48 atoms whose images lie 9.7 Å apart. There, at one mean-value k-point, away from Γ, VASP relaxed 18 defect structures with PBEsol, and then, with r²SCAN+rVV10, the best at each charge that the defect held. A relaxation stops, often at its first step in the second functional, once it is predicted to gain under 4 meV more in the first or 8 meV in the second, and that gain is counted. One that runs out of steps may have up to 50 meV left. The size correction (after Kumagai and Oba) uses a static permittivity of 23 to 33 by axis."], "caution": "The crystal's structure or ground state is in some doubt; see the notes after the results.", "values": {"host_band_gap_eV": 1.18, "stable_charges": [0, -2], "further_charges_may_be_stable": true, "transition_levels": [{"charges": "0/-2", "above_valence_band_eV": 0.51, "below_conduction_band_eV": 0.66}], "formation_energy_with_fermi_level_at_valence_band_top_eV": {"+2": 2.25, "+1": 2.42, "0": 2.2, "-1": 2.75, "-2": 3.23}, "formation_energy_with_fermi_level_in_mid_gap_eV": 2.05, "growth_for_these_energies": {"favours_the_defect": "most", "chemical_potentials_from_elements_at_0_K_eV": {"S": -0.53, "Sn": -0.52}, "in_equilibrium_with": ["solid Sn₂S₃ from the Materials Project"]}, "opposite_growth": {"chemical_potentials_from_elements_at_0_K_eV": {"S": -1.04, "Sn": 0.0}, "in_equilibrium_with": ["elemental Sn"], "adds_to_formation_energy_eV": 1.04}, "capture_of_a_carrier": {"charge_before": 0, "captures": "electron", "zero_phonon_line_eV": 0.63, "relaxation_energy_eV": 1.0, "mean_phonon_energy_meV": null, "huang_rhys_factor": null, "classical_barrier_to_nonradiative_capture_eV": null, "emission_peak_if_radiative_eV": null, "emission_width_at_300_K_eV": null}}, "structure": {"cell": {"a": 11.176, "b": 3.956, "c": 4.444}, "sites": [["Sn", "4c", 0.1186, 0.25, 0.1289], ["S", "4c", 0.3501, 0.25, 0.0154]], "relaxed_in": "r²SCAN+rVV10", "starting_structure": "a measured one from the Crystallography Open Database"}, "ground_state": {"method": "r²SCAN+rVV10", "program": "our DFT code", "energy_above_hull_meV_per_atom": 0, "magnetic_order": "none"}, "notes_on_the_results": {"notes": ["Aligned by the mean electrostatic potential, HSE06's valence-band top lies 0.15 eV below r²SCAN+rVV10's, and its conduction-band bottom 0.05 eV above r²SCAN+rVV10's, whose gap is 0.98 eV with the supercell's settings. These values leave out spin–orbit coupling, which narrows the ground state's gap by 0.02 eV. Unless it is said below, a deep level stays put while those edges move, so its depth changes by that edge's shift.", "The level (0/−2) takes more than one electron at once, but there the charge −1 lies 0.03 eV higher, so near that a negative U isn't shown. No positive state was found to be stable in the gap (though the crossing (+2/0) lies only 0.02 eV inside the valence band).", "At a charge of 0, it has 2 S at 2.06 to 2.09 Å, where Sn had 3 S at 2.64 Å, and lies 0.7 Å off the site. At a charge of −2, it has 1 S at 2.05 Å, where Sn had 3 S at 2.64 Å, and lies 1.5 Å off the site.", "At a charge of +2 it or the atoms near it can rearrange, but the best such structure that was found misses being stable by 0.04 eV where it comes nearest: it has 2 S at 2.10 Å, where Sn had 3 S at 2.64 Å, and lies 0.5 Å off the site, and one S atom has moved 0.9 Å away from the defect's site.", "At a charge of 0 the defect can capture an electron from the conduction-band bottom, which frees 0.63 eV. The atoms then rearrange, by 17.5 amu^½ Å in mass-weighted distance, and give 1.00 eV to phonons, which is more than that, so it gives off no light. Of that relaxation, 0.03 eV is the correction for the cell's size, mostly for the ions' polarisation beyond it. The motion and its forces are only those within the cell. An atom moves by 1.5 Å or more, so that distance is too long if a like site lies nearer. By the forces that set off that motion, the phonons' mean energy is 12 meV, and so the Huang–Rhys factor is 82. The two states' parabolas cross 0.03 eV up, which is the classical barrier to capture without light. Any error in HSE06's gap passes into these energies. This capture is at the level (0/−1), 0.55 eV above the valence-band top and 0.63 eV below the conduction-band bottom. That isn't among the levels above, since the state at a charge of −1 misses being stable by 0.03 eV where it comes nearest. In that state, with one unpaired electron and 51% of the atoms' spin on two S and one Sn, it has 1 S at 2.02 Å, where Sn had 3 S at 2.64 Å, and lies 1.8 Å off the site. One pair of parabolas doesn't describe so long a move, so the phonons' energy, the Huang–Rhys factor and the barrier can't be trusted. In our tests in GaN, this method's emission peaks were 0.15 to 0.9 eV too low.", "At a charge of +1, where it isn't stable, the last carriers may be the band's own, which only so small a cell holds near the defect. Places off the site weren't searched at a charge of +2, and so small an ion may lie lower at one. Only the nearest neighbours are listed, so longer bonds may be left out.", "The remaining notes are on the crystal's structure and ground state.", "At its size, the gap in r²SCAN+rVV10 is typically 20 to 40% too narrow, by our tests, and can be under half the real one."]}, "run_times": {"this_property": ["Our DFT code, r²SCAN single point, 2 runs (8 atoms): 4 s (50 k-points) and 9 s (210 k-points) on 4 vCPUs (Intel Xeon 6975P-C).", "Our DFT code, r²SCAN single point with band energies, 5 runs (8 atoms): from 5 s (50 k-points, bands at 6 k-points) to 11 s (50 k-points, bands at 35 k-points) on 4 vCPUs, summing to 38 s.", "Our DFT code, HSE06 single point with band energies (8 atoms, 72 k-points, bands at 8 k-points): 2.0 min on 16 vCPUs (AMD EPYC).", "Our DFT code, r²SCAN DFPT Γ-point phonons, permittivity and Born charges with their ground state (8 atoms, 120 k-points, 360-point k-mesh for the density and further k-points of its own for the field's response): 6.5 min on 4 vCPUs (Intel Xeon Platinum 8488C).", "pydefect, finite-size charge corrections, 18 runs: 2 to 3 s each on 4 vCPUs (AMD EPYC), summing to 42 s.", "Its runs, timed or not, include those on the perfect crystal, and any on an element, but not those behind its hull of competing phases."]}}